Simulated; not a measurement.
{"formula": "In12Bi3Sb", "space_group": "P4/mmm", "property": "orbital make-up of the electronic states", "method": {"name": "r²SCAN+rVV10, with Löwdin's projections of the states", "program": "our DFT code", "known_error": "In our tests on 61 crystals, our DFT code and VASP agreed within 0.05 eV on a centre and 1 point on a share nine times in ten, but another choice of orbitals often changes a share by 10 to 60% of itself, and typically moves a centre by 0.1 eV, or by 0.3 for an early metal's d and 0.7 for a metal's p."}, "notes": ["Our DFT code projects the states on free atoms' orbitals, made orthogonal by Löwdin's method, and our own script averages over energy, so counts and shares are approximate.", "A shell's centre is the mean energy of the middle 80% of its filled states, over all its element's atoms, and its marks are the means around their 10% and 90% points. Its count includes its share of the bonds, so a formally empty shell has one too.", "Energies are from the Fermi level, and states are counted down to −17 eV. A shell may have gaps between its marks, so its centre is a mean and needn't be a level. Weight in a distant band can pull a mark far out, and the centre too.", "Densities of states are of both spins, and are converged to about 5%, except beside narrow peaks and in dips. Those at the Fermi level are averaged over about 0.1 eV, so beside a steep edge they take in its tail.", "The rest of the states lies in shells that aren't named, such as most elements' outer s, or in no orbital, as between the atoms.", "These states are calculated without spin–orbit coupling, which would split Bi 6p, In 5p and Sb 5p."], "caution": "The crystal's structure or ground state is in some doubt; see the notes after the results.", "structure": {"cell": {"a": 4.644, "c": 20.351}, "sites": [["In", "1a", 0, 0, 0], ["In", "1b", 0, 0, 0.5], ["In", "2g", 0, 0, 0.252], ["In", "4i", 0, 0.5, 0.126], ["In", "4i", 0, 0.5, 0.3788], ["Bi", "1c", 0.5, 0.5, 0], ["Bi", "2h", 0.5, 0.5, 0.252], ["Sb", "1d", 0.5, 0.5, 0.5]], "relaxed_in": "r²SCAN+rVV10", "starting_structure": "a calculated one from the Alexandria database"}, "values": {"filled_shells": {"In 5s": {"electrons_per_atom": 1.4, "centre_eV": -4.36, "lower_mark_eV": -7.7, "upper_mark_eV": -0.8}, "In 5p": {"electrons_per_atom": 1.6, "centre_eV": null, "lower_mark_eV": null, "upper_mark_eV": -0.7}, "Bi 6s": {"electrons_per_atom": 1.8, "centre_eV": -10.6, "lower_mark_eV": -11.9, "upper_mark_eV": -4.4}, "Bi 6p": {"electrons_per_atom": 3.0, "centre_eV": -2.82, "lower_mark_eV": -6.6, "upper_mark_eV": -0.5}, "Sb 5s": {"electrons_per_atom": 1.7, "centre_eV": -8.65, "lower_mark_eV": -10.6, "upper_mark_eV": -3.2}, "Sb 5p": {"electrons_per_atom": 3.2, "centre_eV": -2.78, "lower_mark_eV": -6.6, "upper_mark_eV": -0.5}}, "states_at_the_fermi_level_per_eV_per_atom": 0.48, "mean_states_per_eV_per_atom_in_ranges_from_the_fermi_level": {"−1.5 to 0 eV": 0.48, "−0.3 to 0 eV": 0.52, "0 to 0.3 eV": 0.44, "0 to 1.5 eV": 0.46}, "shares_at_the_fermi_level_percent": {"In 5p": 38, "In 5s": 25, "Bi 6p": 24, "Sb 5p": 8, "Bi 6s": 2, "Sb 5s": 1, "the rest": 3}, "states_at_the_fermi_level_per_eV_per_atom_of_its_element": {"In 5s": 0.16, "In 5p": 0.24, "Bi 6s": 0.039, "Bi 6p": 0.6, "Sb 5s": 0.048, "Sb 5p": 0.6}}, "ground_state": {"method": "r²SCAN+rVV10", "program": "our DFT code", "energy_above_hull_meV_per_atom": 82, "magnetic_order": "none"}, "notes_on_the_results": {"notes": ["Part of In 5p lies far down, among the s bands, which pull its lower mark down to −9.6 eV, and can pull its centre too, which comes out at −3.79 eV, so neither is given as a value.", "Within 1.5 eV of the Fermi level the density of states, per eV and atom and averaged over about 0.1 eV, is highest (0.54) at the lower end of that range. Within 1.5 eV of the Fermi level it is lowest (0.40) at +1.15 eV.", "The remaining notes are on the crystal's structure and ground state.", "Started from a learned potential's guess instead, DFT relaxes the crystal into another form, with space group P4/mmm and 27.30 Å³ per atom, which is 6 meV per atom lower, and which the energy above the hull doesn't count."]}, "run_times": {"this_property": ["Our DFT code, r²SCAN+rVV10 single point with density of states (16 atoms, 192 k-points, 784-point k-mesh for the density of states): 83 s on 16 vCPUs (Intel Xeon)."]}}